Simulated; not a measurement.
{"formula": "MnF2", "space_group": "P4_2/mnm", "property": "the optical frequencies, with the atoms that move in each", "method": {"name": "lattice dynamics at Γ, starting from the crystal as relaxed in PBE", "program": "our DFT code", "run_in": "PBE", "as_run": ["Our DFT code calculated the vibrations at Γ by perturbation theory in PBE, for the relaxed crystal, in its magnetic order."], "in_general": "The harmonic frequencies at the zone centre of the primitive cell are calculated in the ground state's own method and magnetic order, for a metal or an insulator. They leave out the longitudinal shift, anharmonicity and the rest of the zone, so they can't show that a crystal is stable. Against 15 or more crystals' measurements, r²SCAN's and HSE06's highest frequency was typically 2 or 3% off, more if soft. Our DFT code gives the force constants, or VASP the forces on displaced atoms, from which our own scripts take them. The scripts impose the crystal's symmetry and the acoustic sum rule, and find the modes."}, "notes": ["Our DFT code calculated the vibrations at Γ by perturbation theory in PBE, for the relaxed crystal, in its magnetic order."], "values": {"lowest_optical_vibration_at_Γ_in_cm⁻¹": 68, "highest_vibration_at_Γ_without_the_longitudinal_shift_in_cm⁻¹": 436}, "structure": {"cell": {"a": 4.937, "c": 3.321}, "sites": [["Mn", "2a", 0, 0, 0], ["F", "4f", 0.3035, 0.3035, 0]], "relaxed_in": "PBE", "starting_structure": "a measured one from the Crystallography Open Database"}, "notes_on_the_results": {"notes": ["Optical vibrations at Γ in cm⁻¹, each with the element that has the largest share of its kinetic energy: 68 (100% F), 112 (81% Mn), 152 (×2, 73% F), 202 (×2, 100% F), 216 (100% F), 239 (×2, 98% Mn), 239 (59% F), 284 (81% F), 285 (100% F), 320 (×2, 84% F), 436 (100% F). In a polar crystal these are the transverse frequencies.", "Each element's frequency in cm⁻¹, if one of its atoms moved in every primitive cell, all in step, with the other atoms held, as a root mean square over sites and directions: Mn 185 and F 244. That leaves out the forces between an atom and its own copies, the nearest 3.3 Å away, so an atom that moved alone could be far faster. The root mean square of all the frequencies at Γ, with the three acoustic ones as zero, is 226 cm⁻¹."]}, "run_times": {"this_calculation": ["Our DFT code, PBE DFPT Γ-point phonons with their ground state (6 atoms, 180 k-points, spin-polarised): 56 s on 16 vCPUs (Intel Xeon)."]}}